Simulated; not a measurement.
{"property": "capture of carriers at a defect's level", "host": "4H-SiC", "formula": "SiC", "space_group": "P6_3mc", "defect": "an interstitial Ag", "symbol": "Ag_i", "level": "(+1/0)", "series": ["Capture at the levels of Ag_i in 4H-SiC", "Capture at the (+1/0) level of Ag_i in 4H-SiC, alone and with a neighbouring defect", "Capture at the (+1/0) level of interstitials in 4H-SiC", "Capture at the (+1/0) level of interstitial Ag, in several hosts"], "method": "Every value is calculated by DFT, and not measured, in our plane-wave PAW DFT code. Each is under its method's name: the screened hybrid HSE06; DD-r²SCAN, which is r²SCAN with a share of 1/ε∞ = 0.151 of unscreened exact exchange; the middle-range hybrid HISS; or plain r²SCAN, whose gap is too narrow. The cell has 160 sites, on r²SCAN's lattice, with a shifted 2×2×2 k-mesh and smooth cutoffs centred on 390 eV (HSE06 and HISS) and 420 eV (DD-r²SCAN and r²SCAN). Each charge's start came from a search of many sites, shapes and spins in r²SCAN and HSE06. HSE06 relaxed those starts. To find two states that a downhill path joins, one charge's structure is then given the other charge and relaxed. Each method relaxed both states at those spins, and followed each along the line through the minima, with closed shells kept unpolarised. Lower electronic states were searched for at both minima's structures, and not at the other points. The points take a looser SCF tolerance than the default, which moved a test's energy by under 0.2 meV. Where the carrier leaves its orbital on the defect, the difference of the two curves is extended as a straight line. Levels have Kumagai and Oba's correction (Phys. Rev. B 89, 195205), and count from that method's own band edges. The ions beyond the cell are added, as a second vibration that a point charge displaces, to the relaxation energies, Huang–Rhys factors, light, barriers and cross-sections. Cross-sections follow Alkauskas, Yan and Van de Walle (Phys. Rev. B 90, 075202), on each method's anharmonic curves. All take HSE06's electron–phonon coupling with the bands within 26 meV of the edge, uncorrected for the cell's charge, and a point charge's Sommerfeld factor at HSE06's harmonic mean mass. That analysis is by our own code. There is no spin–orbit coupling, dispersion term, vibrational entropy or narrowing of the gap by vibrations.", "lab_check": {"result": "This kind missed most of the marks that were set before it was compared with measurements. Only its levels passed. The figures are HSE06's, mostly for Si, Ge and GaN, and no gate oxide or silicon nitride was checked.", "levels": "Passed in HSE06 and DD-r²SCAN, and missed in the other two. 55 of 57 were found, and missed by 0.13 eV on average (10% of the gap), and by up to 0.67. DD-r²SCAN's missed by 0.13, HISS's by 0.18 and r²SCAN's by 0.28. Differences within a host missed by 0.14 eV, which is 90% of their mean size, though those over 0.2 eV had the right sign in 93% of pairs. The only three in oxides (Ga₂O₃ and ZnO) were all about 0.4 eV too shallow (34 to 71% of their depth). HSE06's gaps of GaN and AlN are 8% too narrow, and the other hybrids' 5 to 16% too wide. Oxides' gaps may be further off.", "relaxation_energies": "Missed. 20 were too large by 0.17 eV on average (53% of the measured mean), as an offset and not a factor, and the other hybrids' were larger still. In GaN about 0.07 eV of that comes from how the measured ones are defined. Changes within a host were good to 28%, and those over 0.1 eV had the right sign in 96% of pairs. Ten phonon energies were 37% too low, largely as they leave out the ions beyond the cell.", "light": "Missed. All 16 energies were too low, by 0.45 eV on average (17%; DD-r²SCAN's missed by 12% and HISS's by 11%) and by up to 1.3 in ZnO, though changes over 0.2 eV within a host all had the right sign. Ten widths in GaN were within 11% on average, but their order was unreliable.", "cross_sections": "Missed badly. 30 of 44 got a value. The 16 that release under three times their relaxation energy were off by a median factor of 10, and by up to 10⁵. The other 14 were off by a median factor of about 6,000, and by up to 10¹⁰ or more, nearly all too low, as were all 7 at attractive centres.", "barriers": "Missed. The cross-sections' own had a value for only 11, which missed by 0.02 eV on average, or as much as their size. Of the 16 classical barriers on the curves, 8 were under 0.1 eV, and the rest were 0.12 to 2.3 eV. So a high barrier or a small cross-section here doesn't show that the real capture is slow."}, "known_error": "A random sample, of 69 levels of 25 defects, was repeated in HSE06 in a cell about twice as large, at one k-point. In gaps over 2 eV the levels moved by 0.3% of the gap on average, the relaxation energies by 1.5% of their mean and the barriers by 5% of theirs. In narrower gaps those were 1.3%, 7% and 27%, the last mostly in a few cases. Cross-sections typically moved under twofold, but at worst by over 10⁵ (in Ge). By the later, fuller set of those repeats, about one in nine distances between the minima, and one in seven Huang–Rhys factors, moved by 10% or more. Searching 26 crossings in all coordinates changed their barriers by about 20% of their mean, and lowered 5 by over 0.1 eV. In a small cell, VASP's HSE06 repeated 172 sums of the two relaxation energies to 0.3% of their mean in the wider gaps, and to 0.5% in the narrower. In one more it ended in another electronic state, and was 55% higher. A barrier that rests on an extended curve is rough. Searching 47 defects again, with three times the random moves, found a state that was over 0.1 eV lower at 5 of their 154 stable charges (3%), all in oxides.", "definitions": "Q is the mass-weighted distance along the straight line from the higher charge's minimum (x = 0) to the lower's (x = 1). A charge's relaxation energy is its energy at the other's structure above its own minimum. Its phonon energy is from the cell's curvature along Q about that minimum, and its Huang–Rhys factor counts the phonons in its relaxation. A barrier on the curves is the least classical energy at which the two states meet, with the carrier at its band's edge. Tunnelling or a crossing off the line can make a real activation energy far lower, and a repulsive centre's field adds to it. Marcus's is (released − λ)²/4λ, for the mean relaxation energy λ, where the two are within twofold. A capture is inverted if it releases more than the final charge's relaxation energy. Light's energies are vertical ones, between the level and that band's edge. They're given where they lie in the gap and both charges keep the carrier on the defect, and don't show that it glows. A width is at half height, for a Gaussian. It takes one vibration along the line for all those in the cell, and so is narrower than they would give wherever soft and stiff ones both take part. A cross-section is for direct capture by many phonons alone, into one final structure, and is the coefficient over √(3kT/m), with the density-of-states mass. It leaves out capture through excited or hydrogen-like states, other vibrations, Auger capture and light, so a real one can be far larger. The carrier is taken to be in its band, though many oxides trap holes by themselves. A host's atom between the sites, with an empty site beside it, has sometimes just swung aside by about 1 Å, with its bonds whole. A small v is a vacancy.", "notes_with_values_in_HSE06_unless_they_name_another_method": ["Some of these results are doubtful; see the notes after them."], "band_gap_eV": {"HSE06": 3.14, "DD-r²SCAN": 3.5, "HISS": 3.68, "r²SCAN": 2.61}, "level_above_valence_band_eV": {"HSE06": 2.45, "DD-r²SCAN": 2.52, "HISS": 2.83, "r²SCAN": 1.92}, "distance_between_the_minima_u½Å": {"HSE06": 8.51, "DD-r²SCAN": 8.41, "HISS": 8.38, "r²SCAN": 8.49}, "longest_move_of_an_atom_Å": {"HSE06": 0.78, "DD-r²SCAN": 0.77, "HISS": 0.77, "r²SCAN": 0.77}, "part_of_each_relaxation_energy_from_ions_beyond_the_cell_eV": 0.09, "states": [{"charge": 1, "net_spin_μB": 0, "structure_in_HSE06": "One Ag lies between the sites, with 6 C at 2.11 to 2.52 Å and 6 Si at 2.26 to 2.45 Å. Only an atom's twelve nearest neighbours are counted, and others may be as near as the last.", "relaxation_energy_eV": {"HSE06": 0.9, "DD-r²SCAN": 0.92, "HISS": 1.05, "r²SCAN": 0.78}, "phonon_energy_meV": {"HSE06": 27, "DD-r²SCAN": 27, "HISS": 28, "r²SCAN": 26}, "Huang_Rhys_factor": {"HSE06": 30.0, "DD-r²SCAN": 32.0, "HISS": 35.0, "r²SCAN": 27.0}}, {"charge": 0, "net_spin_μB": 1, "structure_in_HSE06": "One Ag lies between the sites, with 5 C at 2.00 to 2.44 Å and 5 Si at 2.15 to 2.46 Å. Of the host's other atoms, these have drawn together: Si–Si from 3.08 to 2.55 Å, Si–Si from 3.08 to 2.55 Å and Si–Si from 3.08 to 2.43 Å. Of the host's other atoms, these have drawn apart: Si–C from 1.90 to 3.34 Å.", "relaxation_is_a_rough_one_from_an_extended_curve_in": "HSE06, DD-r²SCAN, HISS and r²SCAN", "relaxation_energy_eV": {"HSE06": 1.35, "DD-r²SCAN": 1.36, "HISS": 1.58, "r²SCAN": 1.36}, "phonon_energy_meV": {"HSE06": 21, "DD-r²SCAN": 22, "HISS": 22, "r²SCAN": 21}, "Huang_Rhys_factor": {"HSE06": 60.0, "DD-r²SCAN": 59.0, "HISS": 67.0, "r²SCAN": 60.0}}], "electron_capture": {"reaction": "Ag_i(+1) + e⁻ → Ag_i(0)", "centre": "attractive", "energy_released_eV": {"HSE06": 0.69, "DD-r²SCAN": 0.99, "HISS": 0.85, "r²SCAN": 0.69}, "barrier_rests_on_an_extended_curve_in": "HSE06, DD-r²SCAN, HISS and r²SCAN", "Marcus's_barrier_eV": {"HSE06": 0.04, "DD-r²SCAN": 0.01, "HISS": 0.04, "r²SCAN": 0.03}, "absorbed_light_that_frees_the_carrier_eV": {"HSE06": 1.59, "DD-r²SCAN": 1.91, "HISS": 1.9, "r²SCAN": 1.46}, "doubts_on_the_cross_section": "An attractive centre often captures much faster through its hydrogen-like states.", "direct_multiphonon_cross_section_at_300_K_cm²": {"HSE06": 7.6e-17, "DD-r²SCAN": 1.2e-14, "HISS": 8.4e-17, "r²SCAN": 8.7e-17}, "its_range_among_the_hybrids_in_decades": 2.2, "in_HSE06": {"coupling_eV_per_u½Å": 0.021, "coupling_taken_at": "Ag_i(0)", "Sommerfeld_factor_at_300_K": 9.5, "coefficient_at_300_K_cm³_per_s": 1.5e-09, "cross_section_cm²": {"150 K": 7.8e-20, "450 K": 6.9e-16}, "its_activation_energy_near_300_K_eV": 0.18}}, "hole_capture": {"reaction": "Ag_i(0) + h⁺ → Ag_i(+1)", "centre": "neutral", "energy_released_eV": {"HSE06": 2.45, "DD-r²SCAN": 2.52, "HISS": 2.83, "r²SCAN": 1.92}, "barrier_on_the_curves_eV": {"HSE06": "over 2.5", "DD-r²SCAN": "over 2.5", "HISS": "over 2.5"}, "Marcus's_barrier_eV": {"HSE06": 0.39, "DD-r²SCAN": 0.41, "HISS": 0.44, "r²SCAN": 0.17}, "emitted_light_eV": {"HSE06": 1.55, "DD-r²SCAN": 1.59, "HISS": 1.78, "r²SCAN": 1.14}, "its_width_at_0_K_eV": {"HSE06": 0.29, "DD-r²SCAN": 0.29, "HISS": 0.3, "r²SCAN": 0.28}, "doubts_on_the_cross_section": "The coupling along the line is very weak, as it is where symmetry forbids it, so other vibrations, or a band just past the edge, may carry the capture.", "direct_multiphonon_cross_section_at_300_K_cm²": {"HSE06": "under 1e-24", "DD-r²SCAN": "under 1e-24", "HISS": "under 1e-24", "r²SCAN": 1.1e-24}, "in_HSE06": {"coupling_eV_per_u½Å": 0.0023, "coupling_taken_at": "Ag_i(0)", "Sommerfeld_factor_at_300_K": 1.0}}, "agreement_between_methods": {"the_level_lies": {"in the gap's upper half": "HSE06, DD-r²SCAN, HISS and r²SCAN"}, "the_lower_barrier_on_the_curves_is": {"the electron's": "HSE06, DD-r²SCAN, HISS and r²SCAN"}, "the_electron's_capture_is": {"not inverted": "HSE06, DD-r²SCAN, HISS and r²SCAN"}, "the_hole's_capture_is": {"inverted": "HSE06, DD-r²SCAN, HISS and r²SCAN"}, "range_of_λ_among_the_hybrids_as_percent_of_its_mean": 16}, "atoms_in_HSE06": {"orbital_that_takes_the_carrier": "By Löwdin's projections at x = 0.43 and one k-point, which can make like atoms differ, it has 22% on Si3 (mostly p) and 8% on C3 (mostly p), and 15% on the half of the atoms that is furthest from the defect.", "bonds_and_near_distances_that_change_most_Å_from_+1_to_0": ["Si3–C3 2.066 → 3.338", "Si3–Si8 3.080 → 2.552", "Si7–Si3 3.081 → 2.553", "Si4–Ag1 2.442 → 2.964", "Si3–Si9 2.952 → 2.435", "C4–Ag1 2.506 → 2.865"], "columns": "atom | place at x = 0, in Å from the defect's middle | move to x = 1, in Å | moments at x = 0 and 1, in μB | Bader charges likewise", "nearest_atoms": ["Ag1 | 0.00 0.00 0.00 | 0.00 0.62 -0.20 | 0.00 0.02 | 0.09 0.01", "C1 | -1.65 -0.95 0.91 | 0.10 0.04 -0.03 | 0.00 0.00 | -2.62 -2.75", "C2 | 1.65 -0.94 0.91 | -0.09 0.04 -0.03 | 0.00 0.00 | -2.62 -2.76", "C3 | 0.01 1.91 0.90 | 0.00 -0.09 0.49 | 0.00 0.04 | -2.62 -2.54", "Si1 | -1.68 -0.97 -1.16 | 0.08 -0.01 0.07 | 0.00 0.01 | 2.73 2.79", "Si2 | 1.69 -0.96 -1.16 | -0.08 -0.01 0.07 | 0.00 0.01 | 2.73 2.80", "Si3 | 0.01 1.94 -1.16 | 0.00 -0.05 -0.78 | 0.00 0.26 | 2.73 2.23", "Si4 | 0.00 -1.88 1.55 | 0.00 0.07 -0.07 | 0.00 0.00 | 2.79 2.85", "Si5 | -1.63 0.95 1.55 | 0.05 -0.04 0.10 | 0.00 0.00 | 2.79 2.85", "Si6 | 1.64 0.95 1.56 | -0.05 -0.04 0.10 | 0.00 0.00 | 2.79 2.85", "C4 | 0.00 -1.81 -1.73 | 0.00 -0.01 0.03 | 0.00 0.01 | -2.74 -2.82", "Si7 | -1.54 0.90 -3.61 | -0.01 -0.04 -0.06 | 0.00 0.06 | 2.87 2.86", "Si8 | 1.55 0.90 -3.61 | 0.01 -0.04 -0.06 | 0.00 0.05 | 2.87 2.86", "Si9 | 0.00 3.58 -3.62 | 0.00 0.01 -0.06 | 0.00 0.06 | 2.88 2.84"]}, "curves_in_HSE06": {"columns": "x | Q in u½Å | the cell's energy in eV above its own minimum, of Ag_i(+1) | of Ag_i(0). Brackets mark a point that the curve leaves out, as one charge's electrons are changing their state there or before it, and a dash one that wasn't obtained.", "points": ["-0.42 | -3.55 | 2.687 | (3.402)", "-0.34 | -2.89 | 1.458 | (2.177)", "-0.25 | -2.11 | 0.613 | (1.336)", "-0.21 | -1.80 | 0.408 | (1.133)", "0.00 | 0.00 | 0.000 | (0.729)", "0.14 | 1.22 | 0.078 | (0.794)", "0.29 | 2.43 | 0.216 | (0.860)", "0.43 | 3.65 | 0.337 | 0.732", "0.57 | 4.86 | 0.423 | 0.511", "0.71 | 6.08 | 0.501 | 0.268", "0.86 | 7.29 | 0.615 | 0.076", "1.00 | 8.51 | 0.812 | 0.000", "1.20 | 10.21 | 1.294 | 0.179", "1.36 | 11.58 | 1.902 | 0.617", "1.53 | 13.05 | 2.803 | 1.411", "1.71 | 14.57 | 4.032 | 2.607"]}, "host_crystal": {"primitive_cell_Å": ["3.0779 0.0000 0.0000", "-1.5390 2.6655 0.0000", "0.0000 0.0000 10.0772"], "supercell_matrix": [[0, 4, 0], [2, -1, -1], [-5, -2, 0]], "nearest_image_Å": 12.3, "means_over_directions_in_r²SCAN": {"optical_permittivity": 6.64, "static_permittivity": 10.0, "mean_longitudinal_optical_phonon_meV": 121}, "masses_of_one_band_and_valley_in_HSE06": {"electron": {"density_of_states": 0.35, "harmonic_mean": 0.34}, "hole": {"density_of_states": 1.6, "harmonic_mean": 0.68}}}, "notes_on_the_results": {"notes_with_values_in_HSE06_unless_they_name_another_method": ["Ag_i(0) is never the lowest charge (a negative U), by at least 0.04 eV: +1 and -1 are equal at 2.40 eV from the valence band's edge.", "In HSE06, DD-r²SCAN and HISS the bound on the hole's barrier holds only on this straight line. Two parabolas with the mean relaxation energy would cross at under half that height, so a bent path may be far lower.", "In HSE06, DD-r²SCAN, HISS and r²SCAN an atom moves by over 0.6 Å, so one straight vibration describes the change only roughly."]}, "run_times": ["HSE06 relaxation and search for lower electronic states in our DFT code, 3 runs (161 atoms): 20 to 23 s each on one H100.", "HSE06 in our DFT code: both charges' relaxations, the points of both curves, and the searches for lower electronic states (161 atoms): 185 s on one H100.", "HSE06 relaxation of the perfect supercell, and band edges in the primitive cell, in our DFT code (160 atoms): 12 s on one H200.", "HSE06 electron–phonon couplings with the band edges in our DFT code (161 atoms): 72 s on one H100.", "DD-r²SCAN in our DFT code: both charges' relaxations, the points of both curves, and the searches for lower electronic states (161 atoms): 284 s on one H100.", "DD-r²SCAN relaxation of the perfect supercell, and band edges in the primitive cell, in our DFT code (160 atoms): 17 s on one H200.", "HISS in our DFT code: both charges' relaxations, the points of both curves, and the searches for lower electronic states (161 atoms): 368 s on one H100.", "HISS relaxation of the perfect supercell, and band edges in the primitive cell, in our DFT code (160 atoms): 33 s on one H200.", "r²SCAN in our DFT code: both charges' relaxations, the points of both curves, and the searches for lower electronic states (161 atoms): 1,953 s on 32 vCPUs (Intel Xeon).", "r²SCAN relaxation of the perfect supercell, and band edges in the primitive cell, in our DFT code (160 atoms): 19 s on 32 vCPUs (AMD EPYC)."]}